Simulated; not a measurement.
{"formula": "PrTa3O9", "space_group": "P2_1/m", "property": "electric field gradients and quadrupole couplings", "method": {"name": "r²SCAN", "program": "our DFT code", "known_error": "In our tests on 74 crystals, 83 quadrupole couplings of various elements lay typically 10% from the measured ones, and within 25% four times in five, though small ones can be far off."}, "notes": ["The gradients are for atoms at rest. Vzz is the tensor's principal value of largest size. A coupling is the size of eQVzz/h, for the isotope's tabulated quadrupole moment Q (Stone, IAEA, INDC(NDS)-0833, 2021). A site's number counts its element's sites in the structure's order.", "Spin–orbit coupling is left out, which can move the gradients at and beside Ta. In our tests it moved some heavy elements' by next to nothing, and Bi's in Bi₂Se₃ by over half.", "Any hyperfine field from the 4f moments of Pr is left out.", "The remaining notes are on the crystal's structure and ground state.", "Pr is calculated as trivalent, with its 4f electrons held in the core, so their moment and levels are left out. Its PAW file is pslibrary's, regenerated with an added f projector that was set by agreement with VASP.", "Pr's filled 4f level can really lie above the anions' bands, and narrow the gap greatly.", "The gap in r²SCAN is usually too narrow, unless a real 4f level lies inside it.", "The ground state's values with spin–orbit coupling are our DFT code's without it, plus the changes that VASP finds in r²SCAN, since our DFT code can't add it with our PAW files that hold 4f electrons in the core."], "caution": "Some of these results are doubtful; see the notes after them.", "structure": {"cell": {"a": 5.44, "b": 7.571, "c": 8.215, "beta": 92.42}, "sites": [["Pr", "2e", 0.0331, 0.25, 0.4337], ["Ta", "2a", 0, 0, 0], ["Ta", "4f", 0.4743, 0.0072, 0.6995], ["O", "2e", 0.0831, 0.25, 0.9856], ["O", "2e", 0.3565, 0.25, 0.6623], ["O", "2e", 0.4452, 0.25, 0.3115], ["O", "4f", 0.1561, 0.5535, 0.7876], ["O", "4f", 0.2681, 0.5367, 0.4672], ["O", "4f", 0.316, 0.5476, 0.1223]], "relaxed_in": "r²SCAN", "starting_structure": "a measured one from the Crystallography Open Database"}, "values": {"sites": {"Pr": {"Vzz_1e21_V_per_m2": null}, "Ta1": {"Vzz_1e21_V_per_m2": -24.4, "asymmetry": 0.48, "isotope": "181Ta", "quadrupole_coupling_size_MHz": 1872, "highest_NQR_line_MHz": 391}, "Ta2": {"Vzz_1e21_V_per_m2": 12.4, "asymmetry": 0.85, "isotope": "181Ta", "quadrupole_coupling_size_MHz": 949, "highest_NQR_line_MHz": 188}, "O1": {"Vzz_1e21_V_per_m2": 0.71, "asymmetry": 0.88, "Vzz_axis": "along b", "isotope": "17O", "quadrupole_coupling_size_MHz": 0.438, "highest_NQR_line_MHz": 0.118}, "O2": {"Vzz_1e21_V_per_m2": 1.96, "asymmetry": 0.74, "Vzz_axis": "along b", "isotope": "17O", "quadrupole_coupling_size_MHz": 1.21, "highest_NQR_line_MHz": 0.335}, "O3": {"Vzz_1e21_V_per_m2": -2.84, "asymmetry": 0.67, "Vzz_axis": "along c", "isotope": "17O", "quadrupole_coupling_size_MHz": 1.76, "highest_NQR_line_MHz": 0.491}, "O4": {"Vzz_1e21_V_per_m2": 2.84, "asymmetry": 0.96, "Vzz_axis": "towards a neighbouring Ta", "isotope": "17O", "quadrupole_coupling_size_MHz": 1.76, "highest_NQR_line_MHz": 0.468}, "O5": {"Vzz_1e21_V_per_m2": -1.4, "asymmetry": 0.4, "Vzz_axis": "at 79° to its shortest bond (to Ta)", "isotope": "17O", "quadrupole_coupling_size_MHz": 0.869, "highest_NQR_line_MHz": 0.253}, "O6": {"Vzz_1e21_V_per_m2": -1.45, "asymmetry": 0.62, "Vzz_axis": "at 68° to its shortest bond (to Ta)", "isotope": "17O", "quadrupole_coupling_size_MHz": 0.897, "highest_NQR_line_MHz": 0.253}}}, "ground_state": {"method": "r²SCAN", "program": "our DFT code", "energy_above_hull_meV_per_atom": 0, "magnetic_order_without_4f_moments": "none"}, "notes_on_the_results": {"notes": ["In 10²¹ V/m², Vzz comes out as +14.0 (asymmetry 0.11) at Pr. That isn't given as a value, since the 4f electrons are frozen as a round shell, which leaves out their own gradient.", "By Löwdin's projections, O2's p orbital along the axis of Vzz holds 1.62 electrons, and the two across it 1.68 each on average; O3's p orbital along the axis of Vzz holds 1.71 electrons, and the two across it 1.64 each on average; O4's p orbital along the axis of Vzz holds 1.61 electrons, and the two across it 1.68 each on average. These counts move charge from anions to cations, so they compare only between sites with like neighbours, and to about 0.03 electron. In our tests an imbalance of under 0.2 electron followed the gradient poorly.", "Where the asymmetry is near 1, Vzz's sign and axis say little."]}, "run_times": {"this_property": ["Our DFT code, r²SCAN single point with electric field gradients (26 atoms, 112 k-points): 13 s on 16 vCPUs (AMD EPYC).", "Our DFT code, r²SCAN single point (26 atoms, 112 k-points): 20 s on 16 vCPUs (AMD EPYC).", "Together these used 8.8 vCPU-minutes."]}}